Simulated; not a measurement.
{"formula": "LiMn3Cl8", "space_group": "C2/m", "property": "orbital make-up of the electronic states", "method": {"name": "r²SCAN+U+rVV10 (U = 1.7 eV on Mn), with Löwdin's projections of the states", "program": "our DFT code", "known_error": "In our tests on eleven compounds of Cr to Ni, VASP's U, which acts on other orbitals than our DFT code's, gave the d states 1 to 9 points more of the valence edge, in one made the lowest empty state another band's, and moved the d states' centre up by up to 0.4 eV and the anion's p down by up to 0.6 in the five where those were compared, while another choice of orbitals often changes a share by 10 to 60% of itself."}, "notes": ["Our DFT code projects the states on free atoms' orbitals, made orthogonal by Löwdin's method, and our own script averages over energy, so counts and shares are approximate.", "A shell's centre is the mean energy of the middle 80% of its filled states, over all its element's atoms, and its marks are the means around their 10% and 90% points. Its count includes its share of the bonds, so a formally empty shell has one too.", "Energies are from the Fermi level, and states are counted down to −12 eV, or −17 for Cl 3p. A shell may have gaps between its marks, so its centre is a mean and needn't be a level. Weight in a distant band can pull a mark far out, and the centre too.", "The U lowers the filled states of the shell that it acts on and raises the empty ones, so these figures depend on its size.", "Densities of states are of both spins, and are converged to about 5%, except beside narrow peaks and in dips. Those at the Fermi level are averaged over about 0.1 eV, so beside a steep edge they take in its tail.", "The rest of the states lies in shells that aren't named, such as most elements' outer s, or in no orbital, as between the atoms. Most metals' empty p shells aren't projected on, so their neighbours' counts and shares take in part of that weight.", "The remaining notes are on the crystal's structure and ground state.", "r²SCAN+U+rVV10 can choose the wrong magnetic order, or give one to a crystal that really has none."], "caution": "The crystal's structure or ground state is in some doubt; see the notes after the results.", "values": {"filled_shells": {"Mn 3d": {"electrons_per_atom": 5.1, "centre_eV": -3.43, "lower_mark_eV": -5.0, "upper_mark_eV": -1.2}, "Cl 3p": {"electrons_per_atom": 5.6, "centre_eV": -2.76, "lower_mark_eV": -4.5, "upper_mark_eV": -1.2}}, "states_at_the_fermi_level_per_eV_per_atom": 0.41, "mean_states_per_eV_per_atom_in_ranges_from_the_fermi_level": {"−1.5 to 0 eV": 0.48, "−0.3 to 0 eV": 0.43, "0 to 0.3 eV": 0.27, "0 to 1.5 eV": 0.056}, "shares_at_the_fermi_level_percent": {"Cl 3p": 64, "Mn 3d": 34, "the rest": 1}, "states_at_the_fermi_level_per_eV_per_atom_of_its_element": {"Mn 3d": 0.57, "Cl 3p": 0.4}}, "structure": {"cell": {"a": 12.719, "b": 7.19, "c": 7.03, "beta": 124.9}, "sites": [["Li", "2a", 0, 0, 0], ["Mn", "2b", 0, 0.5, 0], ["Mn", "4e", 0.25, 0.25, 0], ["Cl", "4i", 0.2418, 0, 0.2315], ["Cl", "4i", 0.2482, 0, 0.7472], ["Cl", "8j", 0.0031, 0.2673, 0.7664]], "relaxed_in": "r²SCAN+U+rVV10 (U = 1.7 eV on Mn)", "starting_structure": "a calculated one from the Alexandria database"}, "ground_state": {"method": "r²SCAN+U+rVV10", "program": "our DFT code", "energy_above_hull_meV_per_atom": 11, "magnetic_order": "ferromagnetic", "kind_of_order_is_decided_in_this_method": false}, "notes_on_the_results": {"notes": ["Within 1.5 eV of the Fermi level the density of states, per eV and atom and averaged over about 0.1 eV, is highest (1.43) at the lower end of that range. Within 1.5 eV of the Fermi level it is lowest (0.000) at the upper end of that range.", "The remaining notes are on the crystal's structure and ground state.", "The magnetic order is undecided, since the lowest states are too close to rank with confidence.", "The electrons with a U may settle in several states, and this is the lowest that a search found in this cell.", "The ground state's Fermi level lies about 0.4 eV below a gap of about 2.6 eV, with 1 hole between them for every 12 atoms.", "The crystal comes out as a metal with its U, which suits insulators: a U favours moments, and an order of charges or orbitals that would open a gap can be missed."]}, "run_times": {"this_property": ["Our DFT code, r²SCAN+U+rVV10 single point with density of states (12 atoms, 6×6×6 k-mesh, 11×11×11 k-mesh for the density of states, spin-polarised): 2.4 min on 16 vCPUs (Intel Xeon)."]}}